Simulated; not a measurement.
{"formula": "SrCu2O3", "space_group": "Cmmm", "property": "dielectric response", "method": {"name": "PBEsol+U (U = 7 eV on Cu) perturbation theory, at 0 K, in its magnetic order", "program": "dft", "known_error": "In our tests of PBEsol on magnetic insulators, nearly all with a U, the electronic permittivity was typically 17% above the measured one (17 crystals, whose mean errors ran from 5 to 40%), and the static one typically 15% off, mostly too high, and at worst by about 43% (19, many measured at room temperature)."}, "notes": ["The indices and the reflectance, at normal incidence, hold well below the gap and above the vibrations, and the polarisability is by Clausius and Mossotti's relation. A single permittivity is a mean over directions, and the single index and the reflectance follow from the mean electronic permittivity. The principal indices are listed lowest first, and the birefringence is their spread.", "Tensors have x along a and y in the plane of a and b, and a Born tensor is that of the atom at its site's listed position, with a row for each direction of the field. An element's sites are numbered in the structure's order.", "The listed frequencies are harmonic, at Γ and transverse, with each degenerate set given once. Stability away from Γ wasn't calculated.", "The remaining notes are on the crystal's structure and ground state.", "The measured crystal that matches it was made under high pressure, and may be only metastable at normal pressure.", "r²SCAN can choose the wrong magnetic order, or give one to a crystal that really has none."], "caution": "Some of these results are doubtful; see the notes after them.", "values": {"static_permittivity": 13.5, "electronic_permittivity": 7.65, "ionic_permittivity": 5.89, "refractive_index": 2.77, "principal_refractive_indices": [1.894, 2.736, 3.446], "birefringence": 1.552, "reflectance_below_the_gap": 0.22, "electronic_polarisability_Å3_per_formula_unit": 12.9, "static_permittivity_tensor": [[18.5, 0, 0], [0, 12.6, 0], [0, 0, 9.58]], "electronic_permittivity_tensor": [[11.9, 0, 0], [0, 7.49, 0], [0, 0, 3.59]], "born_charges_e": [{"site": "Sr", "mean": 2.61, "tensor": [[2.3, 0, 0], [0, 2.64, 0], [0, 0, 2.9]]}, {"site": "Cu", "mean": 1.79, "tensor": [[2.66, 0, 0], [0, 2.3, 0], [0, 0, 0.4]]}, {"site": "O1", "mean": -2.13, "tensor": [[-1.74, 0, 0], [0, -3.07, 0], [0, 0, -1.57]]}, {"site": "O2", "mean": -2.03, "tensor": [[-2.94, 0, 0], [0, -2.08, 0], [0, 0, -1.07]]}], "infrared_active_frequencies_cm-1": [110, 146, 146, 166, 246, 280, 506, 509, 589], "permittivity_that_each_adds": [0.06, 0.89, 0.45, 0.81, 1.05, 0.76, 1.0, 0.49, 0.4], "other_optical_frequencies_cm-1": [123, 187, 214, 293, 523, 542], "highest_polar_longitudinal_frequency_cm-1": 655}, "structure": {"cell": {"a": 3.92, "b": 11.526, "c": 3.504}, "sites": [["Sr", "2a", 0, 0, 0], ["Cu", "4j", 0, 0.3347, 0.5], ["O", "2c", 0.5, 0, 0.5], ["O", "4j", 0, 0.1703, 0.5]], "relaxed_in": "r²SCAN", "starting_structure": "a calculated one from the Materials Project"}, "ground_state": {"method": "r²SCAN", "program": "dft", "energy_above_hull_meV_per_atom": 8, "magnetic_order": "antiferromagnetic"}, "notes_on_the_results": {"notes": ["Perturbation theory here doesn't take r²SCAN with spin, so the crystal was relaxed again in PBEsol+U, with a U of 7 eV on Cu. These results are for that crystal, and the structure that is given is the one from which it began. The new cell is 0.7% smaller, and its gap on the k-mesh is 1.30 eV.", "Of the 5.89 that the ions add to the mean permittivity, 1.05 comes from the vibration at 246 cm⁻¹ (kinetic energy 80% O and 17% Cu), 1.00 from that at 506 cm⁻¹ (82% O and 18% Cu) and 0.89 from that at 146 cm⁻¹ (40% Sr, 40% O and 20% Cu). The polar vibrations' mean frequency, weighted by what each adds and taken over inverse squares, is 215 cm⁻¹.", "The lowest optical vibration's kinetic energy is 61% O, 24% Sr and 15% Cu, and the highest one's 91% O.", "With so narrow a gap the electronic permittivity can be far off.", "Whether it has a gap depends on its magnetic state, since it is a metal in at least one other that was tried.", "The structure's symmetry forbids piezoelectricity.", "The remaining notes are on the crystal's structure and ground state.", "The crystal's relaxation began in space group Pmmn with 12 atoms in the primitive cell, and ended within 0.03 Å of the higher symmetry of space group Cmmm.", "Without a U, the gap in r²SCAN of a compound with moments on an open d shell can be several times too narrow."]}, "run_times": {"this_property": ["PBEsol+U single point, 4 runs (24 atoms, spin-polarised): from 17 s (16 k-points, light settings) to 40 s (30 k-points) on 4 vCPUs (Intel Xeon), summing to 1.9 min.", "PBEsol+U single point (24 atoms, 144 k-points, spin-polarised): 11 s on 16 vCPUs (AMD EPYC).", "PBEsol+U search for the lowest filling of the orbitals, 2 runs (24 atoms, spin-polarised, light settings): 14 s (16 k-points) and 26 s (8 k-points) on 4 vCPUs (Intel Xeon).", "PBEsol+U relaxation (24 atoms, 30 k-points, spin-polarised, 7 steps): 44 s on 16 vCPUs (AMD EPYC).", "PBEsol+U single point with band energies, 5 runs (24 atoms, 144 k-points, spin-polarised): from 17 s (bands at 9 k-points) to 53 s (bands at 71 k-points) on 16 vCPUs, summing to 2.7 min.", "PBEsol+U DFPT Γ-point phonons, permittivity and Born charges with their ground state (24 atoms, 72 k-points, 576-point k-mesh for the field's response in a reduced basis, spin-polarised): 16 min on 32 vCPUs (AMD EPYC).", "Together these used 9.9 vCPU-hours."]}}